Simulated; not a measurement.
{"formula": "Ti3Cr8Al", "space_group": "R3m", "property": "optical response and colour of a metal", "method": {"name": "r²SCAN", "program": "dft", "known_error": "In our tests on 21 metals, its reflectance near 633 nm missed the measured one by 4 percentage points in the median, but by 19 to 28 in copper, TiN and AuAl₂, and in an earlier test by 38 in VN."}, "notes": ["The spectrum is that of independent particles, without local fields or spin–orbit coupling. The free electrons' damping isn't calculated, but taken as 0.1 eV. The transitions between bands are smeared by 0.1 eV, and their lifetimes, which would smooth peaks and dips, are left out.", "A reflectance is a flat surface's at normal incidence, and the colour is that of its mirror reflection in daylight. They and ε are means over polarisations. The film is free-standing and has that mean ε, and the sunlight is AM1.5G. The sphere is far smaller than the wavelength, and a value for a range is a mean over photon energy. The dip is the lowest clear local minimum from 390 to 750 nm, and its place is only rough.", "The lowest plasmon is taken as the first energy at which ε₁ rises through zero with an ε₂ under 2, or under 5 if that zero is sharp. The strongest peak of energy loss can lie far higher. Over 8 eV ε₁ often grazes zero, so the plasmon can be many eV wide, and another zero could have counted. Its energy hasn't been tested against measurement.", "The remaining notes are on the crystal's structure and ground state.", "r²SCAN puts the magnetic metals Cr, Fe and Co too low in energy beside many of their compounds, so one that has been made can seem unstable, most of all where that element is among its competing phases."], "values": {"unscreened_plasma_energy_of_free_electrons_eV": 3.57, "least_unscreened_plasma_energy_over_polarisations_eV": 3.03, "polarisation_of_plasmon_and_onset": "across c", "lowest_plasmon_eV": 20.31, "interband_onset_eV": null, "reflectance_percent": {"450 nm": 61, "550 nm": 65, "633 nm": 66, "650 nm": 66}, "permittivity_at_633_nm": {"ε1": -4.2, "ε2": 42}, "dip_in_reflectance": {"wavelength_nm": 400, "reflectance_percent": 56}, "interband_ε2": {"0.5 eV": 81, "0.75 eV": 59, "1 eV": 48, "1.25 eV": 49, "1.5 eV": 46, "2 eV": 41, "3 eV": 20, "5 eV": 11}, "plasmonic_quality_−ε1/ε2_at_633_nm": 0.1, "colour_CIELAB": {"L*": 85, "a*": -1, "b*": 4, "C*": 4}, "sunlight_absorbed_by_an_opaque_piece_percent": 35, "daylight_through_a_10_nm_film_percent": 12, "width_of_hyperbolic_range_eV": 0.0, "absorption_of_a_small_sphere_in_water_um2_per_um3": {"400 to 700 nm": 9.9, "700 to 1350 nm": 2.8}, "mean_interband_ε2_from_800_to_2500_nm": 54}, "structure": {"cell": {"a": 4.802, "c": 23.561}, "sites": [["Ti", "3a", 0, 0, 0], ["Ti", "3a", 0, 0, 0.1255], ["Ti", "3a", 0, 0, 0.501], ["Cr", "3a", 0, 0, 0.3137], ["Cr", "3a", 0, 0, 0.812], ["Cr", "9b", 0.167, 0.833, 0.3957], ["Cr", "9b", 0.1671, 0.8329, 0.8966], ["Al", "3a", 0, 0, 0.6255]], "relaxed_in": "r²SCAN", "starting_structure": "a calculated one, made by putting other elements into a structure from the Materials Project or the Crystallography Open Database and relaxing it with the learned potential PET-OMat"}, "ground_state": {"method": "r²SCAN", "program": "dft", "energy_above_hull_meV_per_atom": 202, "magnetic_order": "none"}, "notes_on_the_results": {"notes": ["The free electrons' plasma energy is 3.57 eV (3.8 across c and 3.0 along c). The plasmon is given for light polarised across c, where the crystal conducts best. That polarisation's ε₁ first rises through zero at 0.77 eV, but with an ε₂ of 57 that is too damped to count as a plasmon. The lowest zero that is sharp, or has little loss, is the plasmon at 20.31 eV.", "Up to 8 eV, the mean ε₂ of the transitions between bands has a local peak of 4.9 at 7.3 eV. For light polarised across c, the ε₂ of the transitions between bands is already over 1 at 0.3 eV, the lowest energy that is looked at, so no onset is given. A clear window, in which it stays under 1 just above the plasmon, is looked for only where the plasmon lies under 5 eV.", "The absorption of a small sphere of it in water has no strong, clear peak between 0.5 and 5 eV, but rises to 41 μm² per μm³ by 5 eV. The sphere's plasmon needs ε₁ near −3.5 and a small ε₂.", "From 1.82 eV to 1.87 eV, ε₁ is negative for one polarisation and positive for another. But to count as hyperbolic it has to be larger in size than ε₂ in both, and no such range is 0.05 eV wide. Within that stretch it comes nearest at 1.85 eV, where ε is −1.3 + 45i across c and 1.0 + 44i along c."]}, "run_times": {"this_property": ["r²SCAN single point with independent-particle optics (12 atoms, 500 k-points, 183 bands, k·p interpolation between the k-points): 5.6 min on 4 vCPUs (AMD EPYC)."]}}